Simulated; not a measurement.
{"formula": "SrMg30TiO32", "space_group": "P4/mmm", "property": "effective masses", "method": {"name": "r²SCAN+U without spin–orbit coupling or phonons, as the bare bands' conductivity masses, averaged over each edge's carriers at 300 K", "program": "The DFT code and BoltzTraP2 26.3.1"}, "notes": ["A carrier's mass is the harmonic mean over directions.", "The distance to the next band is the least at one k-point, among the states within 0.1 eV of the edge.", "A density-of-states mass is that of one band with both spins which would hold as many carriers.", "The moments are held in their order, which a real crystal may have lost at 300 K. Another order, even of nearly the same energy, can halve or double a heavy mass.", "Values are capped at 50 mₑ. A heavier mass is only rough, and the interpolation's noise can make it far too light.", "The calculated cell is nearly 32 copies of a smaller one. That folds the bands, so the next band can be the same one, brought from another wavevector.", "These masses can depend strongly on the U, and with the same U two codes differed by a quarter in one of our tests. Real carriers in such a crystal may hop as small polarons, which are left out.", "The remaining notes are on the crystal's structure and ground state.", "In our tests on oxides, the gap in r²SCAN with a U missed measured ones by 0.5 eV on average, and was about as often too wide as too narrow.", "r²SCAN+U can choose the wrong magnetic order, or give one to a crystal that really has none."], "caution": "Some of these results are doubtful; see the notes after them.", "values": {"electron_mass_mₑ": 0.37, "electron_masses_by_direction_mₑ": {"in the ab plane": 0.37, "along c": 0.36}, "electron_density_of_states_mass_mₑ": 0.26, "effective_density_of_conduction_states_at_300_K_per_cm3": 3.4e+18, "distance_to_the_next_conduction_band_of_its_spin_eV": 0.57, "distance_to_the_conduction_bottom_of_the_other_spin_eV": 0.04, "hole_mass_mₑ": "over 50", "hole_masses_by_direction_mₑ": {"in the ab plane": "over 50", "along c": "over 50"}, "hole_density_of_states_mass_mₑ": 20, "effective_density_of_valence_states_at_300_K_per_cm3": 2.3e+21, "distance_to_the_next_valence_band_of_its_spin_eV": 0.0, "distance_to_the_valence_top_of_the_other_spin_eV": "over 3"}, "structure": {"cell": {"a": 8.507, "c": 8.526}, "sites": [["Sr", "1a", 0, 0, 0], ["Mg", "1b", 0, 0, 0.5], ["Mg", "1d", 0.5, 0.5, 0.5], ["Mg", "2e", 0, 0.5, 0.5], ["Mg", "2f", 0, 0.5, 0], ["Mg", "4j", 0.253, 0.253, 0], ["Mg", "4k", 0.2506, 0.2506, 0.5], ["Mg", "8s", 0.2553, 0, 0.2556], ["Mg", "8t", 0.2504, 0.5, 0.2519], ["Ti", "1c", 0.5, 0.5, 0], ["O", "2g", 0, 0, 0.2703], ["O", "2h", 0.5, 0.5, 0.2611], ["O", "4i", 0, 0.5, 0.2543], ["O", "4l", 0.27, 0, 0], ["O", "4m", 0.2533, 0, 0.5], ["O", "4n", 0.2482, 0.5, 0], ["O", "4o", 0.2493, 0.5, 0.5], ["O", "8r", 0.2498, 0.2498, 0.2495]], "relaxed_in": "r²SCAN+U (U = 1.4 eV on Ti)", "starting_structure": "a calculated one from the Materials Project"}, "ground_state": {"method": "r²SCAN+U", "program": "dft", "energy_above_hull_meV_per_atom": 62, "magnetic_order": "ferromagnetic", "kind_of_order_is_decided_in_this_method": false}, "notes_on_the_results": {"notes": ["Holes: 250 mₑ in the ab plane and 160 along c, with a harmonic mean of 210. Their density-of-states mass, that of one band with both spins which would hold as many carriers as all their valleys do, is 20.1 mₑ. Two bands of one spin meet at the edge, to within 5 meV. The other spin's edge lies about 3.99 eV lower.", "The remaining notes are on the crystal's structure and ground state.", "The lowest calculated mixture of competing phases rests on the fitted energy of Ti, with which that metal's compounds are usually off by 0.1 eV for each of its atoms, and seldom by over 0.3. Alloys and other metal-rich compounds of Ti are left out in r²SCAN+U, and one of them might lower the mixture.", "The magnetic order is undecided, since the lowest states are too close to rank with confidence. The spins lie 8.5 Å or more apart and hardly couple, so they would be paramagnetic at all but the lowest temperatures."], "on_the_method": {"known_error": "We have no test on magnets or on bands as narrow as its holes', whose masses depend strongly on the functional and the U, and whose real carriers often hop as small polarons."}}, "run_times": {"this_property": ["r²SCAN+U single point with band energies, 5 runs (64 atoms, 72 k-points, spin-polarised): from 68 s (bands at 18 k-points) to 6.6 min (bands at 320 k-points) on 16 vCPUs, summing to 16 min.", "BoltzTraP2, band interpolation and Boltzmann transport (64 atoms, 4 bands, 93 irreducible k-points): 3 s on 4 vCPUs (AMD EPYC).", "Together these used 4.4 vCPU-hours."]}}